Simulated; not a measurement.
{"formula": "Sc11Pd4Au9", "space_group": "Cmmm", "property": "plasma frequency and Fermi velocity", "method": {"name": "r²SCAN", "program": "The DFT code and BoltzTraP2 26.3.1", "known_error": "In our tests on 28 metals, its plasma frequencies missed the measured ones by 13% in the median and were mostly too high, most of all in the magnets Fe and FeSn, at 1.7 and 2.6 times the measured."}, "notes": ["BoltzTraP2 interpolated the bands from 1449 irreducible k-points. The sums over the Fermi surface are at 300 K, without spin–orbit coupling. The plasma frequency is Drude's, unscreened. All electrons are taken to have one mean free path λ, which isn't calculated. Correlations that make electrons heavier are left out."], "structure": {"cell": {"a": 13.601, "b": 20.026, "c": 3.308}, "sites": [["Sc", "2a", 0, 0, 0], ["Sc", "4g", 0.2616, 0, 0], ["Sc", "4i", 0, 0.1736, 0], ["Sc", "4i", 0, 0.3675, 0], ["Sc", "8p", 0.2398, 0.1724, 0], ["Pd", "8q", 0.1552, 0.4078, 0.5], ["Au", "2c", 0.5, 0, 0.5], ["Au", "8q", 0.1092, 0.2656, 0.5], ["Au", "8q", 0.1249, 0.0811, 0.5]], "relaxed_in": "r²SCAN", "starting_structure": "a calculated one from the Alexandria database"}, "values": {"plasma_frequency_eV": 3.59, "rms_fermi_velocity_1e5_m_per_s": 3.92, "resistivity_times_mean_free_path_1e-16_ohm_m2": 16.6, "lowest_plasma_frequency_eV": 2.75, "highest_plasma_frequency_eV": 4.66, "resistivity_times_mean_free_path_along_best_axis_1e-16_ohm_m2": 11.4, "resistivity_times_mean_free_path_along_worst_axis_1e-16_ohm_m2": 23.7}, "ground_state": {"method": "r²SCAN", "program": "dft", "energy_above_hull_meV_per_atom": 23, "magnetic_order": "none"}, "notes_on_the_results": {"notes": ["The plasma frequency is 4.66 eV along c, 3.06 along a and 2.75 along b, with a root mean square of 3.59. On their own k-mesh, these sums have 0.60 states per eV and atom at the Fermi level.", "The resistivity times λ is 11.4 × 10⁻¹⁶ Ω m² along c, 19.5 along a and 23.7 along b, with a harmonic mean of 16.6."]}, "run_times": {"this_property": ["r²SCAN single point with band energies, 12 runs (24 atoms, 108 k-points): from 38 s (bands at 36 k-points) to 6.6 min (bands at 320 k-points) on 16 vCPUs (Intel Xeon), summing to 28 min.", "BoltzTraP2, band interpolation and Boltzmann transport, 5 runs (24 atoms, 16 bands): from 4 s (220 irreducible k-points) to 14 s (1,449 irreducible k-points) on 4 vCPUs (AMD EPYC), summing to 33 s.", "Together these used 7.5 vCPU-hours."]}}